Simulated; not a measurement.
{"formula": "HgNi5Br12", "space_group": "C2/m", "property": "relaxed structure and formation energy", "method": {"name": "r²SCAN+U+rVV10 (U = 2.4 eV on Ni)", "program": "dft", "known_error": "On oxides and halides with a U in our tests, it missed measured formation enthalpies by 0.03 eV per atom and volumes by 2% on average. Its competing phases and elements may have used any of our builds. Put on one zero, their energies agreed within 0.13 meV per atom in nine of ten, but about one magnetic run in fifty ended in another state."}, "notes": ["A learned potential took the relaxation's first steps, and DFT finished it. No distortion of lower symmetry was looked for, except any that an order of spins or orbitals brings, so the crystal may be unstable against one.", "The values with spin–orbit coupling rest on a further run, with no atom moved and the spins started along c. All the others leave it out.", "The hull is built from a list of measured and predicted phases of these elements, in the same method. Most of those were relaxed by a learned potential and then loosely by DFT, which in a few left the potential's cell as it was.", "The energies of the metals with a U, and of O₂, F₂ and Cl₂, each have a shift that is fitted to measured formation enthalpies.", "A label such as Ni1 counts that element's sites, in the structure's order.", "The formation energy is relative to solid Hg, Ni's fitted energy and solid Br₂.", "Our list of phases has no other structure of this formula, so none was compared.", "In our tests on five chlorides and bromides, the gap in r²SCAN with a U was up to 1.5 eV too narrow.", "With spin–orbit coupling a gap in r²SCAN+U+rVV10 is usually too narrow, so it needn't be nearer the real one than the gap without.", "r²SCAN+U+rVV10 can choose the wrong magnetic order, or give one to a crystal that really has none."], "caution": "Some of these results are doubtful; see the notes after them.", "values": {"formation_energy_eV_per_atom": -0.629, "energy_above_hull_meV_per_atom": 17, "band_gap_eV": 2.36, "density_g_per_cm3": 5.45, "volume_Å3_per_atom": 24.6, "magnetic_order": "ferrimagnetic", "kind_of_order_is_decided_in_this_method": true, "net_moment_μB_per_formula_unit": 2.0, "formation_energy_with_spin_orbit_eV_per_atom": -0.624, "band_gap_with_spin_orbit_eV": 2.21, "dimensions_of_bonding": 2, "is_polar": false, "nearest_neighbours_Å": {"Ni–Br": 2.56, "Hg–Br": 2.77}, "neighbours": {"Hg": "6 Br at 2.77 Å [HgBr₆ octahedron, angles 87 to 93°]", "Ni1, Ni2 and Ni3": "6 Br at 2.56 to 2.58 Å [NiBr₆ octahedron, angles 86 to 96°]", "Br1 and Br3": "3 Ni at 2.57 to 2.58 Å", "Br2 and Br4": "2 Ni at 2.56 Å and 1 Hg at 2.77 Å"}, "shortest_distances_of_other_pairs_Å": {"Ni–Ni": 3.72, "Hg–Ni": 3.73}, "lowest_mixture_of_other_formulas": [{"formula": "NiBr2", "space_group": "R-3m", "share_of_atoms": 0.833, "formation_energy_eV_per_atom": -0.666, "structure_is_from": "the Materials Project"}, {"formula": "HgBr2", "space_group": "Cmc2_1", "share_of_atoms": 0.167, "formation_energy_eV_per_atom": -0.542, "structure_is_from": "the Materials Project"}], "energy_above_that_mixture_meV_per_atom": 17}, "structure": {"cell": {"a": 6.452, "b": 11.175, "c": 12.47, "beta": 99.93}, "sites": [["Hg", "2a", 0, 0, 0], ["Ni", "2d", 0, 0.5, 0.5], ["Ni", "4g", 0, 0.3333, 0], ["Ni", "4h", 0, 0.1665, 0.5], ["Br", "4i", 0.1279, 0, 0.3845], ["Br", "4i", 0.32, 0, 0.8776], ["Br", "8j", 0.1287, 0.3335, 0.3858], ["Br", "8j", 0.2212, 0.1804, 0.1225]], "relaxed_in": "r²SCAN+U+rVV10 (U = 2.4 eV on Ni)", "before_relaxation": {"source": "a calculated one from the Alexandria database", "space_group": "C2/m", "cell": {"a": 6.513, "b": 11.286, "c": 13.674, "beta": 90.11}, "sites": [["Hg", "2a", 0, 0, 0], ["Ni", "2d", 0, 0.5, 0.5], ["Ni", "4g", 0, 0.3334, 0], ["Ni", "4h", 0, 0.1667, 0.5], ["Br", "4i", 0.1662, 0, 0.3995], ["Br", "4i", 0.3659, 0, 0.8911], ["Br", "8j", 0.1663, 0.3334, 0.3997], ["Br", "8j", 0.1834, 0.1831, 0.1088]]}}, "notes_on_the_results": {"notes": ["Through its 6 Br, Hg shares edges with 6 Ni. Through their 6 Br, Ni1 and Ni3 each share edges with 6 Ni. Through its 6 Br, Ni2 shares edges with 3 Hg and 3 Ni.", "The strongest bonds, judged by their lengths, form layers, and the shortest contact between those is Br–Br at 3.84 Å.", "Occupations of the d shells' natural orbitals, out of 1 for each spin, with U = 2.4 eV on Ni: Ni1, majority 1.00 × 5 and minority 1.00 × 3, 0.20 × 2; Ni2, majority 1.00 × 5 and minority 1.00 × 3, 0.20 × 2; Ni3, majority 1.00 × 5 and minority 1.00 × 3, 0.20 × 2.", "Whether the band gap is direct is left open, since the calculated cell is nearly 3 copies of a smaller one, whose bands it folds together."]}, "run_times": {"relaxation_and_ground_state": ["The learned potential PET-OMat, first guess at the structure, which DFT may not use (18 atoms): 10 s on 4 vCPUs (AMD EPYC).", "r²SCAN+U+rVV10 single point, 28 runs (spin-polarised): from 5 s (18 atoms, 24 k-points, light settings) to 26 s (36 atoms, 24 k-points, light settings) on 16 vCPUs, summing to 7.4 min.", "r²SCAN+U+rVV10 single point, 11 runs (18 atoms, light settings): from 12 s to 47 s (both of those: 18 k-points, spin-polarised) on 4 vCPUs, summing to 5.5 min.", "r²SCAN+U+rVV10 relaxation, 6 runs (spin-polarised): from 20 s (18 atoms, 24 k-points, 2 steps) to 1.8 min (36 atoms, 48 k-points, 2 steps) on 16 vCPUs (Intel Xeon), summing to 5.2 min.", "r²SCAN+U+rVV10 single point with band energies, 4 runs (18 atoms, spin-polarised): from 15 s (18 k-points, bands at 17 k-points) to 59 s (96 k-points, bands at 82 k-points) on 16 vCPUs, summing to 2.4 min.", "r²SCAN+U+rVV10+SOC single point with band energies, 2 runs (18 atoms, 18 k-points): 32 s (with a search for the band edges over many further k-points) and 69 s (bands at 17 k-points) on 16 vCPUs (Intel Xeon).", "Together these used 4.8 vCPU-hours."]}}